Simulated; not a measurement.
{"material": "amorphous SiO₂/largely crystalline HfO₂ with an oxide layer of Eu, at 3.6×10¹⁴ cations/cm²", "family": "thinner and thicker dipole layers between amorphous silica and largely crystalline hafnia", "design": {"dopant": "Eu", "codopant": null, "share": 50, "cations": 4}, "added_cations_1e14_per_cm2": {"Eu": 3.63}, "method": "Learned potentials made this structure. NEP89 quenched the two films, and PET-MAD relaxed them, and then, with every mass set to 25 u, melted the middle of the stack at 5000 K, held it at 3200 K for 4.5 ps, cooled it to 1400 K in 9 ps and then to 100 K, and relaxed it. r²SCAN in VASP at 420 eV (PAW, Γ point, dipole correction) then relaxed it for up to 12 steps, towards 0.12 eV/Å. Atoms tagged 0 stayed where the potentials put them, and those tagged 2 moved as one body. A threshold shift is the vacuum step of a blank, which is the same stack with a layer of HfO₂, less this stack's. The learned potential is poor for open 4f shells, so it melted Y in place of Eu, and only the DFT relaxation tells the two apart. There Eu is trivalent, with its 4f electrons held in the core, so their levels are left out of the gap. Our DFT code has no PAW file of Eu, Gd or Yb with 4f in the core, so VASP calculated these cells. The undoped ones are our DFT code's. The blank's layer has as many cations as this one. What HSE06 adds to the blank is taken from a blank with eight. No cell was tested for whether bonds still join the silica to the hafnia.", "check_against_measurements": "At this dose the method failed its check. With La, Al and Y, mean shifts from the blank were 0.165 V off, where predicting no shift gives 0.166, though the three came out in the measured order. From the stack with no layer, which wasn't the check's zero, they were 0.05 V off. The measured values were interpolated or scaled from other doses, and the other elements and quantities are unchecked at this one. No measured shift was compared for Eu.", "limits": "There is no silicon channel, gate metal or fixed charge, and the layer was put at the interface by hand. The potentials have no explicit long-range electrostatics. PET-MAD's energies favour large dipoles more than r²SCAN's do, so it probably exaggerates differences between layers. The slab's free faces can set its gap. The melt's height is fixed by an assumed volume for each oxide, which the added thickness mostly repeats.", "note": "This is one small glass. Its step scatters from glass to glass by 0.6 to 1.2 V, depending on the layer, so only the mean of many is a prediction. A state's shares are of its weight inside VASP's PAW spheres, and another division would give other shares.", "zero_of_the_shifts": "The blank only adds HfO₂ to HfO₂, which should shift nothing, yet its vacuum step lies 0.21 ± 0.05 V from that of the stack with no layer, for an unknown cause. So the zero of these shifts is unsure by about that much, and those from the blank were mostly more negative than the measured ones.", "threshold_shift_of_all_cells_V": {"mean": -0.26, "standard_error": 0.078, "cells": 127, "mean_from_the_stack_with_no_layer": -0.049}, "r2SCAN": {"vacuum_step_hafnia_less_silica_eV": -1.577, "slab_gap_eV": 3.786, "highest_filled_state_shares": {"Si": 0.01, "O": 0.94, "Hf": 0.03, "Eu": 0.02}, "lowest_empty_state_shares": {"Si": 0.0, "O": 0.16, "Hf": 0.44, "Eu": 0.4}, "threshold_shift_V": 0.974, "largest_force_left_eV_per_angstrom": 0.101, "dopants": {"Eu": {"effective_coordination_number": 5.22, "oxygen_bond_angstrom": 2.298, "share_of_its_oxygens_on_Si": 0.18, "share_of_its_oxygens_on_Hf": 0.86}}, "Si_O_Si_bridges": 45, "oxygens_on_one_Si": 6, "O_O_bonds": 0}, "structure_from_the_learned_potentials": {"cell_angstrom": [10.5, 10.5, 28.0], "elements": "Si Si O O O O O Si O O Si O O O Si O O O Si O O Si Si O O O O Si O O O O Si O Si O Si O Si O O O O O Si O Si Si Si O O Si Si O O O O O O Si O O O O O Si O Si Si O Si O O O O Hf O Hf Hf Hf O O O O O O Hf Hf Hf O O O Hf Hf Hf O O O O O Hf O O O O Hf Hf O O Hf O Hf O O O Hf Hf O O O Hf Hf O O Hf O Hf Hf O Hf O Hf O O O O O O O O O O O O Eu Eu O Eu O O Eu O O O", "tags": "0001110101000000110010010001101100011110110111111000000001011011000101102221221221121121121221121121222211112222121212121211112221221111111122221111111111", "positions_angstrom": [[7.484, 8.54, 6.208], [7.099, 0.85, 6.197], [1.597, 6.34, 5.866], [6.117, 1.226, 11.987], [4.625, 6.616, 11.223], [8.179, 10.131, 11.503], [4.735, 9.194, 8.875], [4.253, 8.256, 11.394], [6.748, 2.186, 5.331], [0.17, 0.531, 10.986], [2.865, 2.581, 6.334], [6.34, 3.605, 7.441], [8.898, 7.745, 6.255], [1.711, 3.65, 5.897], [1.023, 4.974, 6.508], [5.766, 0.5, 7.097], [1.354, 7.494, 16.941], [8.205, 4.037, 12.275], [5.43, 6.338, 5.972], [4.28, 2.982, 5.693], [6.274, 4.976, 9.807], [6.027, 9.98, 8.347], [9.657, 0.68, 8.027], [10.312, 3.057, 11.428], [5.428, 6.012, 7.587], [2.886, 7.628, 7.823], [1.308, 4.886, 8.11], [4.902, 5.09, 10.712], [1.217, 6.464, 10.49], [9.919, 5.189, 6.316], [6.638, 0.318, 9.565], [7.862, 5.175, 14.617], [6.574, 5.019, 8.224], [10.076, 2.051, 8.822], [5.82, 3.424, 5.9], [1.862, 2.445, 10.149], [6.619, 10.416, 11.135], [5.011, 2.781, 16.58], [0.364, 7.111, 11.771], [6.456, 7.503, 5.542], [4.38, 2.083, 10.301], [9.699, 4.932, 9.859], [7.07, 8.876, 7.757], [3.672, 8.762, 12.766], [9.531, 4.474, 11.433], [10.01, 5.794, 12.25], [8.235, 3.756, 13.894], [4.874, 2.328, 11.851], [9.57, 9.845, 10.7], [3.097, 2.569, 7.933], [2.08, 8.963, 5.737], [1.762, 10.338, 6.567], [2.645, 7.499, 6.218], [8.332, 1.097, 7.217], [2.472, 10.2, 8.011], [7.482, 9.965, 5.397], [10.321, 6.966, 8.267], [2.991, 8.605, 10.327], [4.007, 6.961, 5.529], [0.459, 5.794, 9.216], [5.702, 9.082, 11.283], [2.395, 1.121, 5.813], [9.391, 9.972, 9.081], [3.653, 4.488, 9.827], [0.201, 0.15, 6.897], [9.241, 6.435, 7.145], [7.943, 5.784, 7.837], [0.335, 2.016, 10.318], [3.154, 8.936, 8.745], [10.041, 8.361, 11.114], [3.242, 2.929, 9.498], [5.884, 4.93, 5.244], [5.535, 4.165, 20.739], [5.538, 7.666, 20.733], [8.063, 0.672, 20.933], [0.215, 7.759, 18.647], [8.06, 7.67, 20.93], [4.279, 0.666, 22.316], [2.986, 2.561, 17.294], [9.529, 4.168, 22.328], [2.809, 7.662, 20.923], [3.99, 7.532, 17.89], [0.188, 10.064, 16.697], [0.288, 0.678, 20.735], [6.391, 5.134, 16.758], [1.194, 5.896, 19.018], [4.28, 4.164, 22.322], [5.773, 4.186, 18.393], [10.331, 1.317, 15.37], [5.569, 2.418, 22.696], [5.161, 4.005, 11.956], [0.284, 4.166, 20.745], [9.529, 7.669, 22.317], [8.245, 6.208, 16.359], [0.18, 3.969, 18.37], [3.129, 2.412, 22.751], [1.564, 9.445, 19.032], [6.638, 5.877, 19.152], [0.32, 9.42, 22.679], [0.598, 10.479, 14.084], [1.697, 9.416, 21.212], [0.287, 7.664, 20.735], [2.813, 0.669, 20.926], [3.13, 9.414, 22.737], [9.248, 4.808, 17.396], [0.224, 0.544, 18.585], [2.714, 5.914, 17.207], [6.807, 7.767, 16.734], [8.379, 5.924, 22.75], [9.532, 0.67, 22.32], [5.54, 0.676, 20.737], [1.693, 2.416, 21.225], [1.594, 4.148, 17.001], [5.568, 9.417, 22.684], [3.837, 4.462, 18.284], [6.945, 5.918, 21.222], [0.617, 8.597, 14.837], [8.06, 4.169, 20.942], [3.603, 5.503, 15.567], [3.13, 5.919, 22.748], [5.878, 7.576, 18.456], [6.948, 9.42, 21.22], [1.622, 2.332, 19.01], [0.996, 7.652, 13.139], [5.707, 0.748, 18.641], [6.613, 2.476, 19.09], [4.278, 7.663, 22.312], [1.692, 5.913, 21.224], [8.382, 9.419, 22.748], [6.541, 1.154, 15.263], [0.319, 5.92, 22.696], [6.945, 2.42, 21.227], [6.459, 9.4, 19.074], [1.964, 1.544, 15.998], [9.524, 2.954, 14.464], [3.831, 0.754, 18.055], [2.525, 9.015, 15.224], [9.322, 7.764, 15.438], [9.993, 2.094, 17.511], [9.385, 9.685, 18.909], [8.381, 2.418, 22.756], [5.568, 5.917, 22.688], [0.321, 2.416, 22.699], [2.809, 4.165, 20.939], [5.368, 4.476, 14.978], [2.866, 9.366, 17.196], [3.85, 2.018, 13.023], [3.176, 0.039, 13.782], [6.853, 2.894, 14.254], [6.874, 0.539, 17.114], [8.4, 9.358, 16.908], [8.456, 0.422, 15.171], [8.984, 7.316, 18.004], [5.042, 0.069, 14.922]]}, "structure_after_r2SCAN": {"cell_angstrom": [10.5, 10.5, 28.0], "elements": "Si Si O O O O O Si O O Si O O O Si O O O Si O O Si Si O O O O Si O O O O Si O Si O Si O Si O O O O O Si O Si Si Si O O Si Si O O O O O O Si O O O O O Si O Si Si O Si O O O O Hf O Hf Hf Hf O O O O O O Hf Hf Hf O O O Hf Hf Hf O O O O O Hf O O O O Hf Hf O O Hf O Hf O O O Hf Hf O O O Hf Hf O O Hf O Hf Hf O Hf O Hf O O O O O O O O O O O O Eu Eu O Eu O O Eu O O O", "tags": "0001110101000000110010010001101100011110110111111000000001011011000101102221221221121121121221121121222211112222121212121211112221221111111122221111111111", "positions_angstrom": [[7.484, 8.54, 6.208], [7.099, 0.85, 6.197], [1.597, 6.34, 5.866], [6.053, 1.137, 12.027], [4.568, 6.603, 11.221], [8.156, 10.096, 11.505], [4.735, 9.194, 8.875], [4.195, 8.242, 11.408], [6.748, 2.186, 5.331], [0.159, 0.538, 10.99], [2.865, 2.581, 6.334], [6.34, 3.605, 7.441], [8.898, 7.745, 6.255], [1.711, 3.65, 5.897], [1.023, 4.974, 6.508], [5.766, 0.5, 7.097], [0.896, 7.314, 16.618], [7.99, 3.869, 12.0], [5.43, 6.338, 5.972], [4.28, 2.982, 5.693], [6.255, 4.978, 9.805], [6.027, 9.98, 8.347], [9.657, 0.68, 8.027], [10.288, 3.093, 11.394], [5.428, 6.012, 7.587], [2.886, 7.628, 7.823], [1.308, 4.886, 8.11], [4.874, 5.102, 10.68], [1.129, 6.352, 10.518], [9.919, 5.189, 6.316], [6.604, 0.308, 9.592], [7.627, 5.094, 14.292], [6.574, 5.019, 8.224], [10.076, 2.051, 8.822], [5.82, 3.424, 5.9], [1.853, 2.423, 10.168], [6.594, 10.352, 11.148], [4.583, 2.584, 16.234], [0.202, 7.019, 11.726], [6.456, 7.503, 5.542], [4.315, 2.05, 10.392], [9.624, 4.851, 9.727], [7.07, 8.876, 7.757], [3.573, 8.766, 12.751], [9.353, 4.417, 11.294], [9.685, 5.786, 12.094], [7.931, 3.641, 13.644], [4.893, 2.317, 11.902], [9.557, 9.843, 10.706], [3.097, 2.569, 7.933], [2.08, 8.963, 5.737], [1.762, 10.338, 6.567], [2.645, 7.499, 6.218], [8.332, 1.097, 7.217], [2.472, 10.2, 8.011], [7.482, 9.965, 5.397], [10.321, 6.966, 8.267], [2.961, 8.592, 10.313], [4.007, 6.961, 5.529], [0.411, 5.746, 9.195], [5.669, 9.032, 11.31], [2.395, 1.121, 5.813], [9.373, 9.989, 9.09], [3.649, 4.459, 9.801], [0.201, 0.15, 6.897], [9.241, 6.435, 7.145], [7.943, 5.784, 7.837], [0.312, 2.024, 10.314], [3.154, 8.936, 8.745], [10.03, 8.352, 11.061], [3.226, 2.904, 9.504], [5.884, 4.93, 5.244], [5.025, 3.962, 20.394], [5.027, 7.463, 20.388], [7.553, 0.469, 20.589], [-0.269, 7.571, 18.314], [7.55, 7.467, 20.586], [3.768, 0.462, 21.972], [2.518, 2.395, 16.963], [9.018, 3.965, 21.984], [2.298, 7.459, 20.579], [3.551, 7.207, 17.603], [-0.312, 9.909, 16.386], [-0.222, 0.475, 20.39], [5.958, 4.904, 16.351], [0.72, 5.709, 18.694], [3.77, 3.96, 21.977], [5.319, 3.978, 17.972], [9.791, 1.138, 15.074], [5.058, 2.214, 22.352], [5.097, 4.018, 11.945], [-0.226, 3.963, 20.401], [9.019, 7.466, 21.973], [7.777, 6.022, 16.073], [-0.311, 3.756, 18.058], [2.619, 2.208, 22.406], [1.103, 9.244, 18.702], [6.158, 5.639, 18.802], [-0.19, 9.217, 22.335], [0.063, 10.278, 13.82], [1.187, 9.213, 20.868], [-0.224, 7.461, 20.39], [2.302, 0.466, 20.581], [2.62, 9.21, 22.393], [8.777, 4.618, 17.108], [-0.228, 0.34, 18.253], [2.207, 5.695, 16.904], [6.302, 7.535, 16.433], [7.869, 5.721, 22.405], [9.022, 0.466, 21.975], [5.029, 0.473, 20.392], [1.183, 2.213, 20.88], [1.104, 3.947, 16.713], [5.058, 9.214, 22.339], [3.382, 4.229, 17.91], [6.435, 5.715, 20.877], [0.16, 8.448, 14.702], [7.55, 3.966, 20.598], [3.038, 5.287, 15.246], [2.62, 5.715, 22.403], [5.419, 7.345, 18.162], [6.437, 9.217, 20.876], [1.124, 2.13, 18.682], [0.809, 7.441, 13.127], [5.234, 0.596, 18.33], [6.132, 2.306, 18.776], [3.767, 7.46, 21.967], [1.182, 5.71, 20.88], [7.871, 9.216, 22.404], [5.941, 1.101, 15.021], [-0.191, 5.717, 22.351], [6.434, 2.216, 20.882], [5.934, 9.216, 18.702], [1.539, 1.418, 15.611], [9.226, 2.839, 14.187], [3.357, 0.683, 17.813], [2.056, 8.95, 14.993], [8.853, 7.613, 15.19], [9.523, 1.897, 17.199], [8.938, 9.481, 18.602], [7.871, 2.215, 22.411], [5.058, 5.714, 22.344], [-0.19, 2.212, 22.354], [2.299, 3.962, 20.595], [4.813, 4.312, 14.5], [2.619, 9.172, 16.942], [4.006, 2.112, 13.236], [2.683, 0.04, 13.653], [6.567, 2.806, 14.048], [6.431, 0.5, 16.831], [7.853, 9.215, 16.606], [7.909, 0.384, 14.866], [8.49, 7.118, 17.728], [4.431, -0.091, 15.039]]}, "run_times": ["melt and quench of 2 cells with the learned potential PET-MAD, 64 runs (154 atoms): 1,886 to 5,614 s each on 4 vCPUs (AMD EPYC, Intel Xeon).", "r²SCAN relaxation in VASP, 127 runs (154 atoms): 874 to 3,984 s each on 16 vCPUs (AMD EPYC, Intel Xeon).", "HSE06 single point in VASP, 4 runs (154 atoms): 1,485 to 1,872 s each on 16 vCPUs (AMD EPYC, Intel Xeon)."]}